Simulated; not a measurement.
{"formula": "NbRhSi", "space_group": "Pnma", "property": "Seebeck coefficient against doping and temperature", "of": {"carriers": "electrons"}, "method": {"name": "Boltzmann equation at a constant relaxation time, on r²SCAN's bands with spin–orbit coupling", "program": "The DFT code and BoltzTraP2 26.3.1", "known_error": "In our tests on six undoped semimetals at 300 K, it had the wrong sign in four, and missed the measured coefficients by 9 to 177 μV/K. In later tests with the DFT code on ScAs and WSi₂, whose bands overlap by over 1 eV, it had the right signs, and missed their small coefficients by up to 7 μV/K. Our only test on a doped crystal whose bands overlap by over 0.1 eV in r²SCAN was Cu₃SbSe₄, which is really a semiconductor, and there it missed measured coefficients by up to 340 μV/K."}, "notes": ["BoltzTraP2 interpolated the bands from 790 k-points that symmetry leaves distinct, and misses further points near the edges by about 4 meV.", "Each mass is that of one parabolic band with as many electrons and the same conductivity or Seebeck coefficient. Those are of the electrons alone, and count the undoped crystal's own among them.", "The values without an axis are for grains of all orientations side by side.", "While one sign of carrier conducts, the coefficient depends on how the relaxation time changes with energy, and not on its length. The second set of values has scattering in proportion to the density of states, which in doped crystals missed measurements by more, nearly always falling short, and sometimes had the wrong sign. Among undoped semimetals it had the measured sign in CoSi, NbP, NbAs, TaAs and ScAs, but on r²SCAN's bands not in Fe₂VAl.", "Doping only moves the Fermi level in the static crystal's bands, which is crude at 10²¹ per cm³. Phonon drag and polarons are left out, and whether the crystal can be so doped or so heated isn't calculated."], "caution": "Some of these results are doubtful; see the notes after them.", "structure": {"cell": {"a": 6.413, "b": 3.747, "c": 7.306}, "sites": [["Nb", "4c", 0.025, 0.25, 0.1736], ["Rh", "4c", 0.1444, 0.25, 0.563], ["Si", "4c", 0.2693, 0.25, 0.8758]], "relaxed_in": "r²SCAN", "starting_structure": "a measured one from the Crystallography Open Database"}, "values": {"net_doping_per_cm3": [1e+18, 1e+19, 1e+20, 1e+21], "seebeck_coefficient_microvolt_per_K": {"300 K": [11, 11, 11, -4], "600 K": [10, 10, 8, -8], "900 K": [6, 6, 4, -11]}, "seebeck_coefficient_with_scattering_by_density_of_states_microvolt_per_K": {"300 K": [3, 3, 2, -8], "600 K": [-5, -5, -5, 2], "900 K": [-7, -7, -6, 4]}, "seebeck_coefficient_by_axis_microvolt_per_K": {"a": {"300 K": [15, 15, 14, 0], "600 K": [18, 18, 16, -1], "900 K": [15, 15, 13, -2]}, "b": {"300 K": [9, 9, 9, -9], "600 K": [6, 5, 4, -13], "900 K": [3, 2, 1, -15]}, "c": {"300 K": [11, 11, 11, 0], "600 K": [8, 7, 7, -6], "900 K": [1, 1, 0, -14]}}, "conductivity_over_relaxation_time_1e18_per_ohm_m_s": {"300 K": [58, 58, 58, 55], "600 K": [60, 60, 60, 59], "900 K": [64, 64, 64, 64]}, "conductivity_over_relaxation_time_by_axis_1e18_per_ohm_m_s": {"a": {"300 K": [52, 52, 51, 47], "600 K": [54, 54, 53, 51], "900 K": [57, 57, 57, 56]}, "b": {"300 K": [73, 73, 72, 71], "600 K": [76, 76, 76, 77], "900 K": [82, 82, 82, 83]}, "c": {"300 K": [51, 51, 50, 46], "600 K": [51, 51, 51, 49], "900 K": [53, 53, 53, 53]}}, "undoped_seebeck_coefficient_microvolt_per_K": {"300 K": 11, "600 K": 10, "900 K": 6}, "undoped_seebeck_coefficient_with_scattering_by_density_of_states_microvolt_per_K": {"300 K": 3, "600 K": -5, "900 K": -7}, "undoped_seebeck_coefficient_by_axis_microvolt_per_K": {"a": {"300 K": 15, "600 K": 18, "900 K": 15}, "b": {"300 K": 9, "600 K": 6, "900 K": 3}, "c": {"300 K": 11, "600 K": 8, "900 K": 1}}, "undoped_conductivity_over_relaxation_time_1e18_per_ohm_m_s": {"300 K": 58, "600 K": 60, "900 K": 64}, "undoped_conductivity_over_relaxation_time_by_axis_1e18_per_ohm_m_s": {"a": {"300 K": 52, "600 K": 54, "900 K": 57}, "b": {"300 K": 73, "600 K": 76, "900 K": 82}, "c": {"300 K": 51, "600 K": 51, "900 K": 53}}, "undoped_carriers_of_each_sign_per_cm3": {"300 K": 5.8e+20, "600 K": 7.2e+20, "900 K": 9.9e+20}, "fermi_level_above_the_conduction_band_bottom_eV": {"300 K": [0.22, 0.22, 0.22, 0.3], "600 K": [0.22, 0.22, 0.23, 0.3], "900 K": [0.23, 0.23, 0.23, 0.29]}, "conductivity_mass_in_electron_masses": {"300 K": [0.52, 0.53, 0.54, 0.7], "600 K": [0.63, 0.63, 0.64, 0.8], "900 K": [0.81, 0.81, 0.82, 0.96]}, "seebeck_mass_in_electron_masses": {"300 K": [0.97, 0.97, 0.98, 1.1], "600 K": [1.1, 1.1, 1.1, 1.2], "900 K": [1.2, 1.2, 1.2, 1.3]}, "highest_power_factor_over_relaxation_time_1e10_W_per_m_K2_s": {"300 K": 0.093, "600 K": 0.33, "900 K": 0.78}, "doping_at_that_power_factor_per_cm3": {"300 K": 1e+21, "600 K": 1e+21, "900 K": 1e+21}, "seebeck_coefficient_at_that_power_factor_microvolt_per_K": {"300 K": -4, "600 K": -8, "900 K": -11}, "overlap_of_these_bands_eV": 0.47}, "ground_state": {"method": "r²SCAN", "program": "dft", "energy_above_hull_meV_per_atom": 0, "magnetic_order": "none"}, "notes_on_the_results": {"notes": ["The undoped crystal's own electrons and holes change the coefficient by 10 μV/K or more up to 10²¹ per cm³ at 300 K, up to 10²¹ at 600 K and up to 10²¹ at 900 K, and the second set's often at heavier doping and lower temperature too. Those values, of which some even have their sign reversed, hang on the overlap, and on giving electrons and holes the same relaxation time. HSE06 gives these bands no gap.", "The bands have an overlap of 0.47 eV, against an overlap of 0.48 eV without spin–orbit coupling. A narrow gap or an overlap can change much with the method, and these results with it.", "Within 0.3 eV of their bottom, the conduction bands have minima at a point near k = (0.2, 0, 0.31) (4 valleys). Here k is in the reciprocal axes of the conventional cell. Valleys with a barrier of under 15 meV between them count as one.", "If the real crystal has a gap, even HSE06 may leave it too narrow or closed, since the structure was relaxed without one, which can move the bonds that set it.", "The undoped values hang on the overlap, and the coefficient above all on the assumption that electrons and holes have the same relaxation time. At 600 and 900 K the two sets disagree even in its sign, so the bands alone don't settle it.", "The highest power factor is sought among the dopings of 10¹⁷ to 10²¹ per cm³ that give the coefficient the carriers' own sign, and leave the Fermi level within 0.5 eV of the overlap. At 300, 600 and 900 K it is still rising at one of those limits. At 300, 600 and 900 K its coefficient is under 100 μV/K in size, so the carriers' own conduction of heat would leave a poor thermoelectric."]}, "run_times": {"this_property": ["r²SCAN+SOC single point with band energies, 4 runs (12 atoms, 320 k-points): from 26 s (bands at 52 k-points) to 77 s (bands at 255 k-points) on 16 vCPUs (AMD EPYC), summing to 3.7 min.", "BoltzTraP2, band interpolation and Boltzmann transport (12 atoms, 15 bands, 790 irreducible k-points): 27 s on 4 vCPUs (Intel Xeon).", "BoltzTraP2, band interpolation and search for valleys (12 atoms, 15 bands, 790 irreducible k-points): 19 s on 4 vCPUs (Intel Xeon).", "Together these used 63 vCPU-minutes."]}}